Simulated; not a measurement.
{"formula": "CsLiHg2Br6", "space_group": "R-3", "property": "spin–orbit splittings at the band edges", "method": {"name": "r²SCAN with spin–orbit coupling", "program": "dft", "known_error": "In our tests on 11 semiconductors with no atom heavier than tellurium, r²SCAN's split-off energies were typically 5% under the measured ones (in Carrier and Wei, arXiv:cond-mat/0403409), while its gaps are usually too narrow, and its spin splittings have had only one test against measurement (Sakano et al., arXiv:1205.3005)."}, "notes": ["The bands, and so the gap, were made self-consistent with spin–orbit coupling, with no atom moved.", "The crystal has an inversion, which with time reversal keeps every level twofold, so no band's spins are split.", "Coordinates of k are in the reciprocal axes of the conventional cell.", "The remaining notes are on the crystal's structure and ground state.", "The gap of a halide in r²SCAN+rVV10 is typically 25 to 35% too narrow, by our tests.", "With spin–orbit coupling a gap in r²SCAN+rVV10 is usually too narrow, so it needn't be nearer the real one than the gap without."], "caution": "The crystal's structure or ground state is in some doubt; see the notes after the results.", "structure": {"cell": {"a": 6.923, "c": 25.825}, "sites": [["Cs", "3a", 0, 0, 0], ["Li", "3b", 0, 0, 0.5], ["Hg", "6c", 0, 0, 0.1672], ["Br", "18f", 0.0013, 0.3248, 0.439]], "relaxed_in": "r²SCAN+rVV10", "starting_structure": "a calculated one from the Alexandria database"}, "values": {"r²SCAN_gap_without_the_coupling_eV": 2.57, "r²SCAN_gap_with_the_coupling_eV": 2.44, "valence_top_at": "zone-boundary point k = (0, 0, 1.5)", "conduction_bottom_at": "Γ", "valence_spin_splitting_meV": 0, "valence_spin_splitting_coefficient_α_eV_Å": 0, "conduction_spin_splitting_meV": 0, "conduction_spin_splitting_coefficient_α_eV_Å": 0}, "ground_state": {"method": "r²SCAN+rVV10", "program": "dft", "energy_above_hull_meV_per_atom": 46, "magnetic_order": "none"}, "notes_on_the_results": {"notes": ["Without the coupling, neither edge is a threefold level that lies clear of the other bands, so no split-off energy is given.", "The remaining notes are on the crystal's structure and ground state.", "The crystal's relaxation moved far from the starting structure."]}, "run_times": {"this_property": ["r²SCAN single point, 2 runs (10 atoms): 10 s (32 k-points) and 20 s (128 k-points) on 4 vCPUs (Intel Xeon).", "r²SCAN single point with band energies, 2 runs (10 atoms, 32 k-points): 9 s (bands at 6 k-points) and 32 s (bands at 50 k-points) on 4 vCPUs (Intel Xeon).", "r²SCAN+SOC single point with band energies (10 atoms, 32 k-points, with a search for the band edges over many further k-points): 9 s on 16 vCPUs (Intel Xeon).", "Together these used 7.1 vCPU-minutes."]}}